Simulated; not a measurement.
{"subject": "A step of wet etching: the Ge–Ge bond of GeH₂(OH)–GeH₃, attacked in water by HF₂⁻ with NH₄⁺, with 3 further water molecules", "context": "The cluster is a free molecule that stands for one site of germanium, with no lattice to hold it. The etchant is met in buffered HF. Clusters and etchants are crossed systematically, so this needn't be a workable etch, and one step's rate isn't a film's etch rate.", "cluster_smiles": "[OH][GeH2:1][GeH3:2]", "etchant_smiles": "[F-:3].F.[NH4+]", "numbered_atoms": "1 is the centre, 2 leaves it, and 3 or an atom like it attacks. Protons on N, O, S and halogens are free to move, so the names are of the starting forms.", "total_charge": 0, "method": {"search": "A learned potential (OrbMol-v2), with a correction for the solvent that we fitted to DFT, searched at random for the complexes, intermediates and saddles, with protons passing directly or by way of the other molecules. It kept only paths on which the named etchant breaks the named bond, though a water may bind the centre too, and which leave the cluster's other bonds whole. So an attack by another of the molecules, on another bond or on a capping group may be faster. Most of that search ran on a quicker network that we taught to copy the potential, which then refined the lowest. All structures are closed shells, so no path by way of radicals, or of the solid's own electrons and holes, was searched.", "structures_and_vibrations": "B3LYP-D4 in PySCF, in a C-PCM continuum of water with SMD's radii (but at least 2 Å for metals), then converged the lowest candidates, followed each saddle downhill to both its ends by relaxations in short steps, and gave the vibrations, by differences of its forces. Its basis is def2-SVP on H to F, and def2-TZVP on heavier atoms without the main groups' f functions, with diffuse functions on N, chalcogens and halogens. Every structure, vibration and energy here is from DFT or beyond. ", "energies": "Final energies are single points by PySCF, in the def2-TZVPD basis with density fitting, in SMD's continuum of water at 25 °C, with SMD18's radii for Br and I and at least 2 Å for each metal. Elements past Kr have def2's scalar-relativistic core potentials, and there is no other relativity, no spin–orbit coupling and no counterpoise correction. The second continuum is C-PCM, with 1.2 times the van der Waals radii (1.32 Å for H, and at least 2.4 Å for metals) and no surface tensions. The values in a vacuum are on the same structures. There most ions with two or more negative charges don't bind their last electrons, which only the basis holds in. CCSD(T) is a composite estimate of its basis limit in a vacuum, with ωB97M-V's solvation energy added: Hartree–Fock in quadruple zeta, MP2's correlation extrapolated from triple and quadruple zeta (both by PySCF), and Psi4's DLPNO-CCSD(T) less its local MP2 in triple zeta, with its normal cut-offs, but for a tight one on pairs and looser ones on triples. The bases are jun-cc-pV(n+d)Z for H, B to F and Al to Cl, cc-pwCVnZ for the d block, and aug-cc-pwCVnZ less its highest diffuse shell for the heavier p block, with core potentials from Cu on. The d block's outer cores and the heavier p block's d shells are correlated, and other cores are frozen. On 14 small reactions of ours, the local approximation was 0.014 eV (0.6% of their mean size) from canonical CCSD(T) on average, and at most 0.04 eV (3%), and bound every complex a little too weakly.", "charges_and_bond_orders": "Charges, Wiberg's bond orders (both in intrinsic atomic orbitals) and frontier levels are ωB97M-V's in SMD. Atoms are numbered by their lines in that point's own structure, and angles are in degrees.", "free_energies": "A free energy adds to each method's energy the zero-point and thermal terms of a rigid rotor and harmonic oscillator, with Grimme's free-rotor entropy for soft modes, at 1 mol/L. Each state is the lowest arrangement that was found for it, with no symmetry number or entropy of conformers, so values are for one bond. Changes of conformer and of hydrogen bonds, the moves of protons away from an intermediate's centre or within the reactants' and products' complexes, and a metal's uptake of water are all taken to be fast.", "barriers_and_rates": "The barrier is the largest rise in free energy along the path, from the separate reactants, their complex, or any intermediate that is reached before that rise's top. B3LYP-D4, with estimated thermal terms, judges which minima off the path are so reached. But where such a minimum seemed deep enough to raise the barrier, and its way in lay within about 30 kJ/mol of that top, ωB97M-V at 25 °C settles it for all methods. Every method's barrier is along the path that is lowest by ωB97M-V, which needn't be its own lowest. Rates are Eyring's, with no tunnelling or recrossing. The continuum is that of pure water at 25 °C at every temperature, which is a rough stand-in for a hot or concentrated bath, and its own entropy is counted in the energy. Bringing molecules together costs a gas's entropy here, so a barrier from the separate reactants probably grows too fast with temperature, by roughly 15 kJ/mol in 100 K, and these rates give no reliable activation energy."}, "known_errors": "These calculations missed their check against measurements, in every method. On 31 measured rates of molecules in water, ωB97M-V's barriers are 13 kJ/mol (17%) off on average, which is over a hundredfold in rate. It orders 49 of 53 clearly different pairs of molecules' rates rightly, but its differences are about as far off as the measured ones are large. Against 19 etch rates of Si, Ge and their compounds, each taken as one site's barrier, it's 27 kJ/mol (30%) off, and orders only 16 of 21 clear pairs rightly, so it doesn't predict selectivities. Its 22 activation energies are 30 kJ/mol (51%) too low on average. No molecule tested an oxidation, fluoride's attack on Si, or any bond of Si or Ge but Si–O, and nothing tested HfO₂, ZrO₂, a low-k film or any III–V compound but AlN. For bonds of Ge, ωB97M-V rightly makes SiGe slower than Si in TMAH, but with a barrier 40 kJ/mol (46%) too high. That of Ge in H₂O₂ is 57 (83%) too high, which wrongly makes it slower than Si there, though it really etches far faster. In our own tests, three new searches in place of the one, with an earlier and less thorough way of following them up, moved 102 barriers by 4 kJ/mol (6%) on average, 13 of them by over 10, and by at most 26. Converging and vibrating the structures again in a triple-zeta basis on every atom moved 21 smaller cases' barriers by 1.2 kJ/mol (1.4%) on average, and by at most 4. The forces leave out the grid's response. Adding it, on a finer grid, moved 34 structures' free energies by 0.3 kJ/mol on average (0.4% of a typical barrier), and by at most 3.", "separate_reactants": {"about": "The zero of every level is the cluster alone at 1 mol/L, and the etchant together with its waters at 1 mol/L, each in the continuum. That leaves out the coming together of HF₂⁻ and NH₄⁺ from a dilute bath, whose free energy is +11 kJ/mol by ωB97M-V at 1 mol/L, from three waters round each.", "cluster": {"centre": "Ge2", "centre's_charge": 0.71, "centre's_neighbours": [{"atoms": "Ge2–Ge3", "group": "GeH₃, which leaves", "length_ang": 2.438, "bond_order": 0.96, "charge": 0.25}, {"atoms": "Ge2–O1", "group": "OH", "length_ang": 1.837, "bond_order": 0.73, "charge": -0.9, "hydrogen_bonds_accepted": 0, "angle_from_the_leaving_atom": 110}, {"atoms": "Ge2–H5", "group": "H", "length_ang": 1.545, "bond_order": 0.93, "charge": -0.11, "angle_from_the_leaving_atom": 113}, {"atoms": "Ge2–H6", "group": "H", "length_ang": 1.539, "bond_order": 0.95, "charge": -0.1, "angle_from_the_leaving_atom": 114}], "highest_filled_eV": -9.608, "lowest_empty_eV": 1.107}, "etchant_with_its_waters": {"molecules": "HF₂⁻ + NH₄⁺ + 3 H₂O", "highest_filled_eV": -11.541}}, "mechanism": "direct: no adduct of the new group was found to lie on the path", "lowest_path_found": [{"point": "the reactants' complex", "molecules": "Ge₂H₆O + HF₂⁻ + NH₄⁺ + 3 H₂O", "free_energy_at_25_C_kJ_per_mol": {"ωB97M-V": 25.6, "PBE0-D3(BJ)": 19.3, "r²SCAN-D4": 22.9, "LC-ωPBE-D3(BJ)": 22.5, "ωB97M-V in C-PCM": 28.6}, "energy_without_thermal_terms_by_ωB97M-V_kJ_per_mol": -27.3, "centre": "Ge2", "centre's_charge": 0.69, "centre's_neighbours": [{"atoms": "Ge2–Ge3", "group": "GeH₃, which leaves", "length_ang": 2.437, "bond_order": 0.97, "charge": 0.27}, {"atoms": "Ge2–O1", "group": "OH", "length_ang": 1.854, "bond_order": 0.69, "charge": -0.82, "hydrogen_bonds_accepted": 2, "angle_from_the_leaving_atom": 108}, {"atoms": "Ge2–H11", "group": "H", "length_ang": 1.537, "bond_order": 0.95, "charge": -0.09, "angle_from_the_leaving_atom": 115}, {"atoms": "Ge2–H12", "group": "H", "length_ang": 1.542, "bond_order": 0.94, "charge": -0.09, "angle_from_the_leaving_atom": 114}], "imaginary_modes_counted_as_real_per_cm": ["13i"]}, {"point": "saddle 1", "what": "Between the two ends of its descents, Ge2–F5 forms, Ge2–Ge3 breaks, H21 moves from O7 to F4 and H22 moves from F5 to O7.", "unstable_mode_per_cm": "38i", "that_mode_mostly_changes": ["Ge2–Ge3"], "free_energy_at_25_C_kJ_per_mol": {"ωB97M-V": 131.3, "PBE0-D3(BJ)": 130.9, "r²SCAN-D4": 127.2, "LC-ωPBE-D3(BJ)": 148.5, "ωB97M-V in C-PCM": 134.4}, "energy_without_thermal_terms_by_ωB97M-V_kJ_per_mol": 77.4, "centre": "Ge2", "centre's_charge": 1.23, "centre's_neighbours": [{"atoms": "Ge2–Ge3", "group": "GeH₃, which leaves", "length_ang": 3.786, "bond_order": 0.06, "charge": -0.4}, {"atoms": "Ge2–O1", "group": "OH", "length_ang": 1.803, "bond_order": 0.74, "charge": -0.84, "hydrogen_bonds_accepted": 1, "angle_from_the_leaving_atom": 64}, {"atoms": "Ge2–F5", "group": "F", "length_ang": 1.805, "bond_order": 0.59, "charge": -0.58, "hydrogen_bonds_accepted": 1, "angle_from_the_leaving_atom": 161}, {"atoms": "Ge2–H11", "group": "H", "length_ang": 1.527, "bond_order": 0.91, "charge": -0.09, "angle_from_the_leaving_atom": 89}, {"atoms": "Ge2–H12", "group": "H", "length_ang": 1.525, "bond_order": 0.91, "charge": -0.1, "angle_from_the_leaving_atom": 79}], "other_changing_bonds": [{"atoms": "F4–H21", "length_ang": 1.035, "bond_order": 0.53}, {"atoms": "O7–H21", "length_ang": 1.368, "bond_order": 0.29}]}, {"point": "intermediate 1", "what": "an intermediate with the bond broken and a new group on the centre", "molecules": "GeH₃OF + GeH₃⁻ + HF + NH₄⁺ + 3 H₂O", "free_energy_at_25_C_kJ_per_mol": {"ωB97M-V": 121.3, "PBE0-D3(BJ)": 119.8, "r²SCAN-D4": 116.0, "LC-ωPBE-D3(BJ)": 140.3, "ωB97M-V in C-PCM": 124.5}, "energy_without_thermal_terms_by_ωB97M-V_kJ_per_mol": 68.1, "centre": "Ge2", "centre's_charge": 1.24, "centre's_neighbours": [{"atoms": "Ge2–Ge3", "group": "GeH₃, which leaves", "length_ang": 4.381, "bond_order": 0, "charge": -0.36}, {"atoms": "Ge2–O1", "group": "OH", "length_ang": 1.785, "bond_order": 0.81, "charge": -0.84, "hydrogen_bonds_accepted": 1, "angle_from_the_leaving_atom": 43}, {"atoms": "Ge2–F5", "group": "F", "length_ang": 1.815, "bond_order": 0.56, "charge": -0.58, "hydrogen_bonds_accepted": 1, "angle_from_the_leaving_atom": 93}, {"atoms": "Ge2–H11", "group": "H", "length_ang": 1.523, "bond_order": 0.93, "charge": -0.08, "angle_from_the_leaving_atom": 150}, {"atoms": "Ge2–H12", "group": "H", "length_ang": 1.525, "bond_order": 0.92, "charge": -0.09, "angle_from_the_leaving_atom": 76}]}, {"point": "saddle 2", "what": "Between the two ends of its descents, H26 moves from O9 to Ge3.", "unstable_mode_per_cm": "908i", "that_mode_mostly_changes": ["O9–H26", "Ge3–H26"], "free_energy_at_25_C_kJ_per_mol": {"ωB97M-V": 123.7, "PBE0-D3(BJ)": 119.2, "r²SCAN-D4": 109.5, "LC-ωPBE-D3(BJ)": 133.0, "ωB97M-V in C-PCM": 127.2}, "energy_without_thermal_terms_by_ωB97M-V_kJ_per_mol": 75.2, "centre": "Ge2", "centre's_charge": 1.24, "centre's_neighbours": [{"atoms": "Ge2–Ge3", "group": "GeH₃, which leaves", "length_ang": 4.086, "bond_order": 0, "charge": -0.18}, {"atoms": "Ge2–O1", "group": "OH", "length_ang": 1.786, "bond_order": 0.8, "charge": -0.86, "hydrogen_bonds_accepted": 1, "angle_from_the_leaving_atom": 81}, {"atoms": "Ge2–F4", "group": "F", "length_ang": 1.804, "bond_order": 0.58, "charge": -0.61, "hydrogen_bonds_accepted": 0, "angle_from_the_leaving_atom": 170}, {"atoms": "Ge2–H11", "group": "H", "length_ang": 1.522, "bond_order": 0.92, "charge": -0.09, "angle_from_the_leaving_atom": 82}, {"atoms": "Ge2–H12", "group": "H", "length_ang": 1.525, "bond_order": 0.91, "charge": -0.1, "angle_from_the_leaving_atom": 66}], "other_changing_bonds": [{"atoms": "Ge3–H26", "length_ang": 1.916, "bond_order": 0.48}, {"atoms": "O9–H26", "length_ang": 1.189, "bond_order": 0.44}], "other_imaginary_modes_counted_as_real_per_cm": ["19i"]}, {"point": "the products' complex", "molecules": "GeH₃OF₂⁻ + GeH₄ + NH₄⁺ + 3 H₂O", "free_energy_at_25_C_kJ_per_mol": {"ωB97M-V": -4.2, "PBE0-D3(BJ)": 14.5, "r²SCAN-D4": 1.1, "LC-ωPBE-D3(BJ)": 2.6, "ωB97M-V in C-PCM": -5.7}, "energy_without_thermal_terms_by_ωB97M-V_kJ_per_mol": -53.5, "centre": "Ge2", "centre's_charge": 1.23, "centre's_neighbours": [{"atoms": "Ge2–Ge3", "group": "GeH₄, which leaves", "length_ang": 4.259, "bond_order": 0, "charge": 0.38}, {"atoms": "Ge2–O1", "group": "OH", "length_ang": 1.827, "bond_order": 0.69, "charge": -0.85, "hydrogen_bonds_accepted": 1}, {"atoms": "Ge2–F4", "group": "F", "length_ang": 1.899, "bond_order": 0.45, "charge": -0.68, "hydrogen_bonds_accepted": 0}, {"atoms": "Ge2–F5", "group": "F", "length_ang": 2.006, "bond_order": 0.35, "charge": -0.62, "hydrogen_bonds_accepted": 2}, {"atoms": "Ge2–H11", "group": "H", "length_ang": 1.528, "bond_order": 0.89, "charge": -0.13}, {"atoms": "Ge2–H12", "group": "H", "length_ang": 1.529, "bond_order": 0.9, "charge": -0.13}], "imaginary_modes_counted_as_real_per_cm": ["32i"]}], "barrier": {"at_25_C_kJ_per_mol": {"ωB97M-V": 131.3, "PBE0-D3(BJ)": 130.9, "r²SCAN-D4": 127.2, "LC-ωPBE-D3(BJ)": 148.5, "ωB97M-V in C-PCM": 134.4}, "range_over_the_methods_kJ_per_mol": 21.3, "that_range_as_percent_of_ωB97M-V's_barrier": 16, "by_ωB97M-V_it_runs": "from the separate reactants to saddle 1", "its_parts_by_ωB97M-V_kJ_per_mol": {"energy_in_a_vacuum": 70.5, "the_continuum": 6.9, "zero_point_energy": 4.1, "thermal_enthalpy": 0.2, "minus_T_times_entropy": 49.6}, "the_same_rise_by_the_structures'_B3LYP-D4_kJ_per_mol": 142.7}, "rates": [{"celsius": 25, "barrier_by_ωB97M-V_kJ_per_mol": 131.3, "log10_of_the_rate_per_second_with_1_mol_per_L_of_etchant_with_its_parts_together": {"ωB97M-V": -10.2, "PBE0-D3(BJ)": -10.1, "r²SCAN-D4": -9.5, "LC-ωPBE-D3(BJ)": -13.2, "ωB97M-V in C-PCM": -10.7}}, {"celsius": 80, "barrier_by_ωB97M-V_kJ_per_mol": 141.3, "log10_of_the_rate_per_second_with_1_mol_per_L_of_etchant_with_its_parts_together": {"ωB97M-V": -8.0, "PBE0-D3(BJ)": -8.0, "r²SCAN-D4": -7.4, "LC-ωPBE-D3(BJ)": -10.6, "ωB97M-V in C-PCM": -8.5}}], "another_path": {"mechanism": "associative: the centre takes a new group, and the bond breaks afterwards", "points": ["the reactants' complex", {"point": "held point 1", "what": "No lower saddle was found for this part, in which Ge2–F4 forms. In its place this is the structure relaxed with Ge2–F4 held apart, from which DFT falls to the bonded side when it's let go.", "force_left_on_that_bond_eV_per_ang": 0.1, "free_energy_at_25_C_kJ_per_mol": {"ωB97M-V": 56.3, "PBE0-D3(BJ)": 57.7, "r²SCAN-D4": 59.5, "LC-ωPBE-D3(BJ)": 52.4, "ωB97M-V in C-PCM": 67.7}, "energy_without_thermal_terms_by_ωB97M-V_kJ_per_mol": 5.5, "centre": "Ge2", "centre's_charge": 0.66, "centre's_neighbours": [{"atoms": "Ge2–Ge3", "group": "GeH₃, which leaves", "length_ang": 2.433, "bond_order": 0.98, "charge": 0.27}, {"atoms": "Ge2–O1", "group": "OH", "length_ang": 1.881, "bond_order": 0.65, "charge": -0.77, "hydrogen_bonds_accepted": 2, "angle_from_the_leaving_atom": 102}, {"atoms": "Ge2–F4", "group": "F", "length_ang": 3.367, "bond_order": 0, "charge": -0.75, "hydrogen_bonds_accepted": 2, "angle_from_the_leaving_atom": 84}, {"atoms": "Ge2–H11", "group": "H", "length_ang": 1.536, "bond_order": 0.94, "charge": -0.09, "angle_from_the_leaving_atom": 117}, {"atoms": "Ge2–H12", "group": "H", "length_ang": 1.539, "bond_order": 0.94, "charge": -0.08, "angle_from_the_leaving_atom": 116}]}, {"point": "intermediate 2", "what": "an adduct", "molecules": "Ge₂H₆OF⁻ + HF + NH₄⁺ + 3 H₂O", "free_energy_at_25_C_kJ_per_mol": {"ωB97M-V": 37.4, "PBE0-D3(BJ)": 40.8, "r²SCAN-D4": 37.6, "LC-ωPBE-D3(BJ)": 37.3, "ωB97M-V in C-PCM": 40.2}, "energy_without_thermal_terms_by_ωB97M-V_kJ_per_mol": -17.6, "centre": "Ge2", "centre's_charge": 0.68, "centre's_neighbours": [{"atoms": "Ge2–Ge3", "group": "GeH₃, which leaves", "length_ang": 2.431, "bond_order": 0.98, "charge": 0.26}, {"atoms": "Ge2–O1", "group": "OH", "length_ang": 2.009, "bond_order": 0.47, "charge": -0.79, "hydrogen_bonds_accepted": 2, "angle_from_the_leaving_atom": 94}, {"atoms": "Ge2–F4", "group": "F", "length_ang": 2.164, "bond_order": 0.26, "charge": -0.65, "hydrogen_bonds_accepted": 2, "angle_from_the_leaving_atom": 86}, {"atoms": "Ge2–H11", "group": "H", "length_ang": 1.533, "bond_order": 0.94, "charge": -0.1, "angle_from_the_leaving_atom": 122}, {"atoms": "Ge2–H12", "group": "H", "length_ang": 1.535, "bond_order": 0.94, "charge": -0.09, "angle_from_the_leaving_atom": 120}]}, {"point": "saddle 3", "what": "Between the two ends of its descents, Ge2–Ge3 breaks.", "unstable_mode_per_cm": "42i", "that_mode_mostly_changes": ["Ge2–Ge3"], "free_energy_at_25_C_kJ_per_mol": {"ωB97M-V": 132.4, "PBE0-D3(BJ)": 132.9, "r²SCAN-D4": 130.6, "LC-ωPBE-D3(BJ)": 150.4, "ωB97M-V in C-PCM": 135.1}, "energy_without_thermal_terms_by_ωB97M-V_kJ_per_mol": 78.4, "centre": "Ge2", "centre's_charge": 1.24, "centre's_neighbours": [{"atoms": "Ge2–Ge3", "group": "GeH₃, which leaves", "length_ang": 3.726, "bond_order": 0.06, "charge": -0.39}, {"atoms": "Ge2–O1", "group": "OH", "length_ang": 1.808, "bond_order": 0.73, "charge": -0.85, "hydrogen_bonds_accepted": 1, "angle_from_the_leaving_atom": 64}, {"atoms": "Ge2–F5", "group": "F", "length_ang": 1.792, "bond_order": 0.61, "charge": -0.6, "hydrogen_bonds_accepted": 0, "angle_from_the_leaving_atom": 162}, {"atoms": "Ge2–H11", "group": "H", "length_ang": 1.527, "bond_order": 0.91, "charge": -0.09, "angle_from_the_leaving_atom": 86}, {"atoms": "Ge2–H12", "group": "H", "length_ang": 1.525, "bond_order": 0.9, "charge": -0.11, "angle_from_the_leaving_atom": 80}]}, "intermediate 1", "saddle 2", "the products' complex"], "barrier_at_25_C_kJ_per_mol": {"ωB97M-V": 132.4, "PBE0-D3(BJ)": 132.9, "r²SCAN-D4": 130.6, "LC-ωPBE-D3(BJ)": 150.4, "ωB97M-V in C-PCM": 135.1}}, "other_minima": [{"point": "intermediate 3", "what": "an adduct", "molecules": "Ge₂H₇OF + F⁻ + NH₄⁺ + 3 H₂O", "free_energy_at_25_C_kJ_per_mol": {"ωB97M-V": 18.9, "PBE0-D3(BJ)": 23.1, "r²SCAN-D4": 18.8, "LC-ωPBE-D3(BJ)": 22.4, "ωB97M-V in C-PCM": 23.0}, "energy_without_thermal_terms_by_ωB97M-V_kJ_per_mol": -46.7, "centre": "Ge2", "centre's_charge": 0.71, "centre's_neighbours": [{"atoms": "Ge2–Ge3", "group": "GeH₃, which leaves", "length_ang": 2.431, "bond_order": 0.97, "charge": 0.26}, {"atoms": "Ge2–O1", "group": "OH₂", "length_ang": 2.43, "bond_order": 0.2, "charge": -0.76, "hydrogen_bonds_accepted": 0, "angle_from_the_leaving_atom": 86}, {"atoms": "Ge2–F5", "group": "F", "length_ang": 1.897, "bond_order": 0.46, "charge": -0.63, "hydrogen_bonds_accepted": 1, "angle_from_the_leaving_atom": 99}, {"atoms": "Ge2–H11", "group": "H", "length_ang": 1.53, "bond_order": 0.94, "charge": -0.1, "angle_from_the_leaving_atom": 121}, {"atoms": "Ge2–H12", "group": "H", "length_ang": 1.534, "bond_order": 0.94, "charge": -0.09, "angle_from_the_leaving_atom": 119}]}], "net_reaction": {"about": "That bond's reaction with the neutral reagent, between separate molecules in the continuum with no explicit water, each at 1 mol/L but for water, which is pure. Against eight measured equilibria, ωB97M-V's net reactions are 28 kJ/mol (109%) too favourable for the four in which HF replaces a borate's OH, and 6 (47%) off on average for the rest. Against the NBS tables (Wagman et al., J. Phys. Chem. Ref. Data 11, Suppl. 2, 1982), ωB97M-V in SMD hydrates a lone HF 14 kJ/mol (43%) too weakly, and a water 4 kJ/mol (16%) too strongly, which by itself makes the side with HF too high.", "smiles": "F + [OH][GeH2][GeH3] >> [GeH4] + [OH][GeH2][F]", "free_energy_at_25_C_kJ_per_mol": {"ωB97M-V": -50.5, "PBE0-D3(BJ)": -36.7, "r²SCAN-D4": -49.8, "LC-ωPBE-D3(BJ)": -46.8, "CCSD(T)": -41.9, "ωB97M-V in C-PCM": -48.2}, "energy_without_thermal_terms_by_ωB97M-V_kJ_per_mol": -43.4}, "other_saddles_or_held_points": {"about": "These are the structures' own B3LYP-D4 energies, with no thermal terms, above the reactants' complex. None is on the paths above.", "list": [{"between": ["the reactants' complex", "an adduct"], "is_a_saddle": true, "energy_kJ_per_mol": 35.4, "changing_bonds_ang": ["O–H 1.24", "Ge–O 2.45", "F–H 1.31", "O–H 1.18", "O–H 1.08"]}, {"between": ["the reactants' complex", "intermediate 3"], "is_a_saddle": true, "energy_kJ_per_mol": 38.5, "changing_bonds_ang": ["O–H 1.33", "Ge–F 2.27", "F–H 1.24", "O–H 1.12", "O–H 1.13"]}, {"between": ["intermediate 3", "intermediate 1"], "is_a_saddle": true, "energy_kJ_per_mol": 154.9, "changing_bonds_ang": ["O–H 1.31", "Ge–Ge 3.25", "F–H 1.06"]}]}, "starts_in_the_search": 9271, "series": ["Ge–GeH₃, with H or OH on the centre, in which what changes is the number of OH groups on the centre", "MH₂(OH)–M′H₃, in which what changes is the elements M and M′", "GeH₂(OH)–GeH₃ with each etchant"], "structures_ang": {"the separate cluster": ["O 1.021 1.671 0.957", "Ge -0.526 0.808 0.470", "Ge 0.019 -1.160 -0.861", "H 1.632 1.067 1.407", "H -1.287 0.465 1.771", "H -1.271 1.908 -0.305", "H 0.928 -2.103 -0.048", "H -1.270 -1.915 -1.242", "H 0.755 -0.741 -2.148"], "the reactants' complex": ["O -0.786 0.935 -1.195", "Ge 0.930 1.445 -1.675", "Ge 1.672 3.159 -0.109", "F -2.846 -0.972 2.312", "F -3.034 -2.558 0.679", "N -1.075 -1.877 -1.105", "O 1.415 -2.503 0.105", "O 1.511 -0.422 1.866", "O -0.911 0.754 1.573", "H -1.459 1.551 -1.527", "H 1.689 0.112 -1.585", "H 0.827 1.926 -3.136", "H 2.861 3.932 -0.711", "H 2.109 2.527 1.224", "H 0.512 4.138 0.150", "H -2.950 -1.762 1.514", "H -1.204 -2.324 -2.017", "H -1.075 -0.841 -1.219", "H -1.847 -2.165 -0.460", "H -0.154 -2.164 -0.700", "H 2.134 -2.394 -0.535", "H 1.512 -1.740 0.733", "H 0.621 0.016 1.785", "H 2.144 0.264 1.604", "H -1.631 0.135 1.836", "H -0.964 0.828 0.594"], "saddle 1": ["O 1.486 0.635 -0.481", "Ge 0.562 1.690 -1.615", "Ge 0.915 -1.947 -2.607", "F -2.661 1.147 0.737", "F 0.507 3.188 -0.609", "N -1.424 -1.322 0.092", "O -0.922 2.505 1.687", "O 1.017 0.696 2.172", "O -0.077 -1.791 2.521", "H 1.417 -0.283 -0.858", "H 1.393 2.083 -2.834", "H -0.898 1.277 -1.768", "H 1.005 -1.424 -4.112", "H -0.233 -3.020 -2.889", "H 2.122 -2.983 -2.730", "H 1.276 0.670 1.213", "H -2.129 -2.029 -0.139", "H -0.722 -1.283 -0.672", "H -1.884 -0.400 0.212", "H -0.940 -1.579 0.985", "H -1.919 1.740 1.146", "H -0.495 2.975 0.943", "H -0.219 1.871 1.996", "H 1.806 0.985 2.656", "H 0.611 -2.471 2.453", "H 0.408 -0.930 2.501"], "intermediate 1": ["O 2.010 1.006 -0.863", "Ge 1.611 2.494 -1.763", "Ge 0.659 -1.775 -2.017", "F -2.925 0.899 1.215", "F -0.063 2.924 -1.208", "N -2.128 -1.725 0.632", "O -0.928 2.203 1.302", "O 1.219 0.624 1.697", "O 0.453 -2.039 1.689", "H 1.624 0.176 -1.295", "H 2.484 3.622 -1.230", "H 1.439 2.244 -3.257", "H -0.940 -1.914 -2.024", "H 0.876 -2.994 -0.994", "H 0.874 -2.665 -3.326", "H 1.605 0.792 0.797", "H -2.807 -2.429 0.941", "H -1.969 -1.823 -0.382", "H -2.486 -0.772 0.838", "H -1.206 -1.869 1.116", "H -2.049 1.471 1.246", "H -0.699 2.527 0.405", "H -0.156 1.626 1.555", "H 1.893 0.907 2.334", "H 0.832 -2.402 0.868", "H 0.780 -1.109 1.724"], "saddle 2": ["O 1.709 0.751 0.702", "Ge 1.153 2.418 0.379", "Ge -0.920 0.495 -2.571", "F 1.775 3.343 1.798", "F -0.361 -2.554 0.514", "N 1.657 -1.575 -0.916", "O -2.215 0.544 1.881", "O 0.153 -0.759 2.322", "O -2.237 -1.088 -0.249", "H 1.802 -0.647 -0.464", "H 1.947 2.954 -0.804", "H -0.360 2.575 0.481", "H 0.138 -0.312 -3.432", "H -1.722 1.177 -3.748", "H 0.006 1.713 -2.174", "H 1.152 0.265 1.368", "H -1.492 -1.732 0.043", "H 1.410 -1.444 -1.903", "H 0.864 -2.055 -0.404", "H 2.513 -2.134 -0.853", "H -2.007 1.454 1.615", "H -1.356 0.166 2.188", "H 0.496 -1.118 3.153", "H -0.016 -1.536 1.718", "H -2.319 -0.434 0.507", "H -1.772 -0.468 -1.151"], "the products' complex": ["O 0.257 -1.541 0.207", "Ge -1.534 -1.786 0.469", "Ge -0.048 -0.819 -3.403", "F -1.410 -3.541 -0.244", "F -1.521 0.081 1.205", "N 1.362 0.966 -0.296", "O 0.038 0.573 3.303", "O -1.246 2.190 -0.404", "O 2.296 1.722 2.285", "H 0.621 -2.311 -0.257", "H -2.471 -1.296 -0.634", "H -1.949 -2.276 1.856", "H -0.645 -2.188 -3.042", "H -0.119 -0.616 -4.928", "H -0.844 0.294 -2.703", "H -1.656 1.980 -1.257", "H 0.532 1.563 -0.480", "H 2.013 1.013 -1.085", "H 1.826 1.282 0.583", "H 1.018 -0.015 -0.167", "H 1.422 -0.759 -2.951", "H -0.569 0.402 2.541", "H -0.464 1.143 3.905", "H -1.465 1.421 0.175", "H 3.053 1.205 2.600", "H 1.505 1.314 2.723"], "held point 1": ["O -0.610 -2.562 0.230", "Ge -0.218 -1.064 -0.839", "Ge -1.626 0.647 0.166", "F 1.057 1.511 -2.593", "F -2.935 -2.977 0.912", "N 1.925 2.237 -0.307", "O -1.368 1.404 -3.450", "O 1.518 0.690 2.079", "O 0.541 -1.830 2.655", "H -0.211 -3.377 -0.116", "H 1.302 -0.909 -0.682", "H -0.592 -1.497 -2.268", "H -3.026 0.586 -0.470", "H -1.022 2.042 -0.051", "H -1.739 0.361 1.674", "H -1.998 -2.811 0.623", "H 1.730 1.567 0.465", "H 1.493 3.136 -0.070", "H 2.937 2.378 -0.372", "H 1.539 1.895 -1.265", "H -1.686 0.514 -3.242", "H -0.428 1.424 -3.102", "H 1.168 -0.215 2.268", "H 2.322 0.764 2.614", "H 0.105 -2.170 1.840", "H -0.176 -1.746 3.302"], "intermediate 2": ["O -0.483 -2.610 0.346", "Ge 0.004 -1.110 -0.899", "Ge -1.645 0.416 0.032", "F 0.617 0.536 -2.162", "F -2.774 -3.308 0.399", "N 1.886 2.105 -0.399", "O -1.168 2.096 -3.346", "O 1.655 0.881 2.132", "O 0.296 -1.446 2.696", "H 0.069 -3.393 0.188", "H 1.467 -1.101 -0.440", "H -0.302 -1.874 -2.194", "H -2.730 0.710 -1.025", "H -0.979 1.750 0.418", "H -2.324 -0.181 1.279", "H -1.780 -3.007 0.370", "H 1.802 1.623 0.528", "H 1.442 3.028 -0.343", "H 2.877 2.228 -0.633", "H 1.410 1.529 -1.142", "H -1.974 1.984 -2.820", "H -0.510 1.503 -2.905", "H 1.159 0.039 2.297", "H 2.517 0.750 2.555", "H -0.020 -1.917 1.883", "H -0.512 -1.232 3.187"], "saddle 3": ["O 1.973 1.337 -0.470", "Ge 0.653 1.854 -1.593", "Ge 1.767 -1.688 -1.905", "F -2.969 0.926 0.439", "F 0.416 3.516 -0.965", "N -1.745 -1.511 -0.286", "O -1.403 2.159 1.788", "O 0.898 0.798 1.948", "O 0.345 -1.884 1.535", "H 2.228 0.428 -0.785", "H 1.152 2.030 -3.025", "H -0.664 1.136 -1.319", "H 2.457 -2.615 -3.008", "H 0.272 -1.942 -2.434", "H 1.689 -2.845 -0.793", "H 1.374 1.035 1.107", "H -2.426 -2.278 -0.277", "H -1.283 -1.482 -1.205", "H -2.226 -0.612 -0.098", "H -1.007 -1.676 0.446", "H -2.304 1.447 1.026", "H -0.544 1.660 1.897", "H -1.747 2.300 2.684", "H 1.490 1.055 2.672", "H 1.001 -2.195 0.885", "H 0.606 -0.954 1.736"], "intermediate 3": ["O -1.848 -2.380 -0.449", "Ge 0.021 -1.305 -1.571", "Ge 1.372 -2.159 0.261", "F -0.792 1.264 1.647", "F 1.366 -0.356 -2.513", "N -0.752 2.659 -0.567", "O -2.211 -0.879 1.745", "O 1.942 1.944 -1.142", "O 1.812 1.327 1.554", "H -2.011 -1.858 0.385", "H -0.919 -0.112 -1.379", "H -0.358 -2.259 -2.711", "H 2.823 -1.658 0.124", "H 0.800 -1.704 1.614", "H 1.362 -3.699 0.209", "H -3.128 -0.590 1.861", "H -1.426 2.323 -1.262", "H 0.221 2.497 -0.916", "H -0.905 3.660 -0.410", "H -0.861 2.116 0.344", "H -1.668 -0.036 1.705", "H 1.816 1.119 -1.656", "H -1.658 -3.285 -0.158", "H 2.010 1.654 -0.201", "H 0.823 1.244 1.648", "H 2.169 0.473 1.836"]}, "run_times": ["search by a learned potential (OrbMol-v2) plus a model of solvation (26 atoms): 801 s on 32 vCPUs (AMD EPYC).", "convergence of saddles, with the descents to their ends, by B3LYP-D4 in C-PCM water, in PySCF, 13 runs (26 atoms): 97 to 935 s each on 8 vCPUs (AMD EPYC).", "relaxation of the lowest candidates by B3LYP-D4 in C-PCM water, in PySCF, 6 runs (26 atoms): 57 to 540 s each on 8 vCPUs (AMD EPYC, Intel Xeon).", "vibrations by B3LYP-D4 in C-PCM water, in PySCF, 10 runs (17 to 26 atoms): 161 to 2,066 s each on 16 vCPUs (AMD EPYC, Intel Xeon).", "def2-TZVPD single points in PySCF, in four functionals in SMD water, and in ωB97M-V also in C-PCM and a vacuum, 16 runs (2 to 26 atoms): 11 to 1,003 s each on 4 vCPUs (AMD EPYC, Intel Xeon).", "search by a learned potential (OrbMol-v2) plus a model of solvation, 4 runs (2 to 9 atoms): 11 to 26 s each on 4 vCPUs (AMD EPYC).", "relaxation of the lowest candidates by B3LYP-D4 in C-PCM water, in PySCF, 5 runs (2 to 17 atoms): 12 to 150 s each on 4 vCPUs (AMD EPYC).", "vibrations by B3LYP-D4 in C-PCM water, in PySCF, 4 runs (2 to 9 atoms): 7 to 104 s each on 4 vCPUs (AMD EPYC).", "search by a learned potential (OrbMol-v2) plus a model of solvation (17 atoms): 483 s on 16 vCPUs (AMD EPYC)."]}